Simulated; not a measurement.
{"formula": "HgZnTe2", "space_group": "R3m", "property": "lattice thermal conductivity", "of": {"temperature_K": 600}, "method": {"name": "the phonons' Boltzmann equation with three-phonon, four-phonon and isotope scattering, and wave-like tunnelling between branches, on forces from r²SCAN+rVV10", "program": "The DFT code, phono3py 4.13 and FourPhonon 1.3, with our own scripts for the force constants", "known_error": "In our tests near 300 K, some in PBEsol, crystals that were too anharmonic for this method or had imaginary modes came out at 0.3 to 4 times the measured value."}, "notes": ["Hg and Zn are ordered here on sites with like surroundings, over which a real sample may mix them at random. The conductivity is the ordered model's. Scattering by disorder is left out, so the disordered alloy's may be several times lower, above all where it mixes unlike masses.", "An element's sites are numbered in the order in which the structure lists them.", "Wavevectors q are in the reciprocal axes of the conventional cell.", "The values leave out spin–orbit coupling.", "The remaining notes are on the crystal's structure and ground state.", "The ground state's two gaps alone don't show whether spin–orbit coupling has inverted the bands.", "With spin–orbit coupling a gap in r²SCAN+rVV10 is usually too narrow, unless the bands are inverted, so it needn't be nearer the real one than the gap without."], "caution": "Some of these results are doubtful; see the notes after them.", "structure": {"cell": {"a": 4.449, "c": 21.911}, "sites": [["Hg", "3a", 0, 0, 0], ["Zn", "3a", 0, 0, 0.4967], ["Te", "3a", 0, 0, 0.1277], ["Te", "3a", 0, 0, 0.6167]], "relaxed_in": "r²SCAN+rVV10", "starting_structure": "a calculated one from the Alexandria database"}, "values": {"conductivity_W_per_m_K": null}, "ground_state": {"method": "r²SCAN+rVV10", "program": "dft", "energy_above_hull_meV_per_atom": 22, "magnetic_order": "none"}, "notes_on_the_results": {"notes": ["The conductivity isn't settled, since in displacements as large as thermal motion's at 600 K the cubic forces are 34.1% of the harmonic ones, and we trust force constants of the lattice at rest only up to 30%. The fitted force constants give no imaginary phonon.", "Its phonons' widths are on average 13.7% of their frequencies, where we trust this perturbation theory only up to 8%. Without four-phonon scattering, whose calculated rates are unsure once they are so high, the mean width would be 7.4%. The solution itself came to 0.64 W/(m K), as a mean over directions. That and the figures below may be far off, and count as no values. In our tests, crystals that were too anharmonic mostly came out at 0.4 to 0.9 times their measured conductivities, but CuI at 4 times. The force constants were fitted to the forces in 150 randomly displaced supercells, with Born charges found by perturbation theory with r²SCAN.", "By direction, the solution came to 0.72 W/(m K) in the plane of a and b, and 0.47 along c.", "The heat capacity is 1.31 MJ/(m³ K). In displacements as large as classical thermal motion's, the cubic forces are 34% of the harmonic ones. The strongest bonds set that figure, which says little of a loosely held atom. Over all the modes, most of which carry little heat, the phonons' widths are on average 13.7% of their frequencies, and would be 7.4% without four-phonon scattering. Four-phonon collisions make 47% of the scattering of those that carry the heat.", "Half of the heat is carried by phonons below 41 cm⁻¹, and nine tenths below 82, in a spectrum that reaches 190. Half is carried by free paths of over 5.2 nm, in modes that hold 2.0% of the heat capacity. Half is carried by phonons that are faster than 1.5 km/s, and half by those that live longer than 2.6 ps. These medians follow whichever modes still carry the heat, so more scattering can raise them.", "By frequency, in steps of 10 cm⁻¹ from zero, the shares of the heat are 13, 18, 10, 7, 10, 13, 10, 7, 4 and 3%, with 4% above 100. By branch, counted from the lowest at each wavevector, the first 6 carry 13, 19, 15, 18, 30 and 2%, and the other 6 together 2%.", "These are the 8 modes with the largest shares of the heat on this mesh of 3,249 wavevectors, each with its number of equivalent wavevectors, its frequency, speed and lifetime, and their joint share: branch 2 at q = (1/19, 0, 0), ×6, 7 cm⁻¹, 1.8 km/s, 100 ps, 6.3%; branch 3 at q = (1/19, 0, 0), ×6, 15 cm⁻¹, 3.1 km/s, 19 ps, 3.5%; branch 1 at q = (1/19, 0, 0), ×6, 7 cm⁻¹, 1.5 km/s, 71 ps, 3.2%; branch 3 at q = (0, 0, 1/3), ×2, 18 cm⁻¹, 3.5 km/s, 18 ps, 1.8%; branch 3 at q = (1/19, 0, 1/3), ×6, 21 cm⁻¹, 2.9 km/s, 10 ps, 1.7%; branch 2 at q = (0, 0, 1/3), ×2, 7 cm⁻¹, 1.3 km/s, 90 ps, 1.3%; branch 1 at q = (0, 0, 1/3), ×2, 7 cm⁻¹, 1.3 km/s, 90 ps, 1.3%; branch 2 at q = (0, 1/19, 1/3), ×6, 12 cm⁻¹, 1.8 km/s, 22 ps, 1.3%. The modes nearest Γ also stand for the longer waves that the mesh misses, so their shares, and those of the lowest frequencies, depend on the mesh. The four-phonon rates are sampled at random, so the lifetime and share of a mode that is scattered mostly that way can be far off.", "It would be 90% higher without four-phonon scattering, the same with one isotope of each element, and 1% lower by relaxation times, which treat every collision as resisting the flow. Tunnelling between modes gives 18% of it, or 0.11 W/(m K), which is left out of the shares of the heat above. Our own correction for the longest sound waves, which phono3py's mesh samples poorly, gives 8% of the conductivity. In grains of 100 nm, whose walls scatter every phonon, it is 0.55 W/(m K), or 86% as much. That includes 0.11 W/(m K) of tunnelling, which was calculated again with the walls' scattering added to the modes' widths. Of the heat in those grains, tunnelling aside, half is carried below 48 cm⁻¹ and nine tenths below 85, and the lowest three branches carry 39%. With tunnelling, the conductivity within such a grain is 0.64 W/(m K) along a, 0.64 along b and 0.38 along c. Tunnelling isn't calculated again for the mean values without four-phonon scattering and with one isotope of each element, but is held at 0.11 W/(m K).", "By the fitted force constants, the lowest optical mode at Γ is 25 cm⁻¹, moving the atoms mostly perpendicular to c, with 47% of its kinetic energy on Te (39% on Te1), 30% on Hg and 23% on Zn; and the lowest mode of the waves that double the cell, at q = (0, 1/2, 1), is 11 cm⁻¹, moving the atoms mostly perpendicular to c, with 74% of its kinetic energy on Hg and 26% on Te (26% on Te2). Under 40 cm⁻¹ the fit can be off by tens of cm⁻¹, and can hide a weak instability. A mode can be low because its atoms are heavy, so these shares needn't show which atom is held most loosely.", "At 600 K its phonons are strongly damped. Heat then also shifts their frequencies, which is left out, and can change the value by a third or more.", "A separate calculation of its harmonic spectrum, by frozen waves, found no imaginary mode at its own wavevectors.", "The remaining notes are on the crystal's structure and ground state.", "Another structure of this formula, one built by analogy in space group I-42d, lies 19 meV per atom below the crystal.", "In r²SCAN+rVV10, a gap as narrow as this crystal's is often half the real one, or less."]}, "run_times": {"this_property": ["Drawing of randomly displaced supercells: 1 s on 4 vCPUs (AMD EPYC).", "r²SCAN+rVV10 single point, 154 runs: from 7 s (16 atoms, 3×3×3 k-mesh) to 52 s (32 atoms, 60 k-points) on 16 vCPUs (AMD EPYC), summing to 50 min.", "r²SCAN DFPT permittivity and Born charges with their ground state (4 atoms, 338 k-points, further k-points of its own for the field's response): 47 s on 16 vCPUs (AMD EPYC).", "phono3py and FourPhonon, phonon Boltzmann transport with three-phonon scattering and randomly sampled four-phonon processes, after a fit of force constants to given forces (4 atoms, 3,249 three-phonon q-points): 2.7 min on 16 vCPUs (AMD EPYC).", "Together these used 14 vCPU-hours."]}}